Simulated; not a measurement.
{"formula": "LiSr3TcO6", "space_group": "R-3c", "property": "refractive index and optical absorption", "method": {"name": "r²SCAN by independent particles, moved to HSE06's gap, without excitons, local fields, phonons or spin–orbit coupling", "program": "dft", "known_error": "We have no test on magnets, and in our tests on 54 other crystals with direct gaps over 1.2 eV, it missed the refractive index measured below the gap by 3% on average."}, "notes": ["The onsets share the error of HSE06's gap. In our one test on a magnet of a 4d or 5d metal HSE06's gap was about 2 eV wider than the measured one, and in 44 magnetic insulators of 3d metals it missed by 0.7 eV on average.", "The remaining notes are on the crystal's structure and ground state.", "r²SCAN can choose the wrong magnetic order, or give one to a crystal that really has none."], "caution": "Some of these results are doubtful; see the notes after them.", "values": {"refractive_index_at_long_wavelengths": 2.25, "electronic_permittivity": 5.09, "refractive_index_at_589_nm": 1.18, "refractive_index_at_589_nm_by_polarisation": {"across c": 1.73, "along c": 0.18}, "birefringence_at_long_wavelengths": 0.405, "birefringence_at_589_nm": 1.996, "abbe_number": null, "onset_of_direct_absorption_at_1_per_μm_eV": 1.69, "onset_above_band_gap_eV": 0.06, "onset_of_direct_absorption_at_10_per_μm_eV": 1.78, "direct_absorption_at_589_nm_per_μm": 17, "efficiency_of_an_ideal_solar_cell_0.5_μm_thick_by_direct_absorption_percent": 21.8}, "structure": {"cell": {"a": 9.673, "c": 11.095}, "sites": [["Li", "6a", 0, 0, 0.25], ["Sr", "18e", 0.3578, 0, 0.25], ["Tc", "6b", 0, 0, 0], ["O", "36f", 0.0216, 0.1739, 0.395]], "relaxed_in": "r²SCAN", "starting_structure": "a guess, made by putting other elements into another crystal's structure, and relaxing or resizing it with learned potentials"}, "ground_state": {"method": "r²SCAN", "program": "dft", "energy_above_hull_meV_per_atom": 0, "magnetic_order": "antiferromagnetic", "kind_of_order_is_decided_in_this_method": false}, "notes_on_the_results": {"notes": ["Every transition is moved up by 1.34 eV, which makes the least direct gap 1.67 eV, as in HSE06. The band gap in HSE06 is 1.62 eV, and without phonons nothing is absorbed between the two.", "The transition across r²SCAN's least direct gap is forbidden or nearly so: its Kane energy 2|p|²/m is under 0.01 eV. No transition at that point up to 3.0 eV higher has a mean Kane energy of 1 eV.", "Some polarisation reaches 1 per μm at 1.67 eV, and at 1.80 eV all of them do, a spread of 0.12 eV. By axis, it is first reached at 1.69 eV across c and 1.68 eV along c.", "Up to 9 eV, the mean ε₂, smoothed by 0.1 eV, has 5 peaks, of which the lowest in energy and the most prominent are 8.2 at 1.9 eV, 0.68 at 2.6 eV, 3.8 at 5.3 eV and 4.8 at 8.0 eV.", "Light of 589 nm lies above the direct gap, so the index there is the real part of a complex one, which we haven't tested and which can change fast with the wavelength. The mean index doesn't rise from 656 nm to 486, where it is 2.91 and 2.05, so it has no Abbe number.", "The mean indices, the absorption, its onsets and the efficiency are from n and k averaged over the three principal polarisations, whose permittivities are the eigenvalues of the complex tensor. The electronic permittivity is the mean of those eigenvalues in the static limit, and so needn't be the mean index squared. At 589 nm the three polarisations have indices of 0.18, 1.18 and 2.17, and coefficients 4πk/λ of 44, 7.3 and 0.06 per μm. The calculated state has less symmetry than the space group, so the principal polarisations aren't those that the space group singles out, and this spectrum is that of one domain. A figure across c is from ε averaged over that plane. The onsets that are given for single polarisations are for linear ones, which needn't be these. Where the polarisations differ much, a real film or powder can be far from their mean, depending on its grains' size and orientation. For the first polarisation, ε₁ is negative, and a flat face would reflect 87% of the light, so the coefficient says how fast light dies away inside the crystal, and not how much of a beam is absorbed. Strong transitions at lower photon energies push at least one polarisation's ε₁ near or below zero there. Local fields and those transitions' lifetimes would move and weaken that resonance, so the values at this wavelength are only rough.", "Sunlight (AM1.5G) offers 24.8 mA/cm² above the band gap of 1.62 eV, of which a film 500 nm thick on a mirror, with no reflection at its front, absorbs 18.0 by direct transitions. With only the radiative loss of a perfect absorber with that gap, a film's efficiency would be 21.8%. That is as uncertain as the absorption near the edge.", "At photon energies where a polarisation has a negative ε₁ and an ε₂ under 0.05, it reflects light and hardly absorbs it, so its k counts as zero in the absorption, the onsets and the efficiency.", "The shift exceeds the gap that it corrects, so the strength of the absorption near the edge is uncertain. Where that absorption is strong, the index is uncertain too, even at long wavelengths. In a magnet one shift for all transitions is crude, and those within an ion's own shell, which colour many such crystals, are missing. Its magnetic order, with its orbitals, has less symmetry than the given structure, and so adds to any difference between polarisations. Domains, or warmth, would average that part out.", "The order of its spins splits polarisations that the given structure makes alike, so the spread of the onsets is unsure, and the birefringence may owe something to that order.", "HSE06 can hold up moments and open a false gap in a compound of a 4d or 5d metal that is really a metal, as many ruthenates and molybdates are.", "The remaining notes are on the crystal's structure and ground state.", "A distortion to a lower symmetry strains the crystal by up to 1.4% and shifts atoms by up to 0.08 Å, which is averaged out in the structure that is given.", "Without a U, the gap in r²SCAN of a compound with moments on an open d shell can be several times too narrow."]}, "run_times": {"this_property": ["HSE06 single point with band energies (44 atoms, 18 k-points, bands at 7 k-points, spin-polarised): 82 s on 32 vCPUs (Intel Xeon).", "r²SCAN single point with independent-particle optics (44 atoms, 64 k-points, 377 bands, k·p interpolation between the k-points, spin-polarised): 2.2 min on 16 vCPUs (AMD EPYC).", "r²SCAN single point with independent-particle optics (44 atoms, 64 k-points, 1 k-point for the optics, 130 empty bands, spin-polarised): 63 s on 16 vCPUs (AMD EPYC).", "Together these used 96 vCPU-minutes."]}}